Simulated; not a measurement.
{"formula": "Tl5USe5", "space_group": "C2/m", "property": "band gap", "method": {"name": "HSE06, without phonons or spin–orbit coupling", "program": "dft", "known_error": "We have no test on such magnets, and in our tests on four magnetic dioxides of actinides HSE06 missed the measured gap by 0.3 eV on average."}, "notes": ["Whether the gap is direct is judged in the zone of the magnetic cell, which is twice as large as the crystal's primitive cell and folds its bands.", "Spin–orbit coupling, which is left out, splits a partly filled f shell, and may change this gap markedly.", "The remaining notes are on the crystal's structure and ground state.", "A partly filled 5f shell has several states in r²SCAN, and a calculation can end in one that is up to 0.1 eV per atom above the lowest, with another gap and another ranking of the magnetic orders.", "The ground state's moments on uranium are the spins alone, without the orbital moments that spin–orbit coupling brings. The real moments on uranium, and their order, may be quite different, or they may vanish.", "r²SCAN puts the filled 5f levels of uranium too high and the empty ones too low, so the real gap may be much wider than r²SCAN's.", "r²SCAN+rVV10 can choose the wrong magnetic order, or give one to a crystal that really has none."], "caution": "The crystal's structure or ground state is in some doubt; see the notes after the results.", "structure": {"cell": {"a": 14.004, "b": 5.972, "c": 9.088, "beta": 113.91}, "sites": [["Tl", "2a", 0, 0, 0], ["Tl", "4i", 0.2958, 0, 0.1931], ["Tl", "4i", 0.3575, 0, 0.712], ["U", "2c", 0, 0, 0.5], ["Se", "2d", 0, 0.5, 0.5], ["Se", "4i", 0.1416, 0, 0.8067], ["Se", "4i", 0.159, 0, 0.3995]], "relaxed_in": "r²SCAN+rVV10", "starting_structure": "a calculated one from the Alexandria database"}, "values": {"band_gap_eV": 1.54, "gap_type": "indirect", "least_direct_gap_eV": 1.57, "band_gap_with_spin_orbit_eV": null}, "ground_state": {"method": "r²SCAN+rVV10", "program": "dft", "energy_above_hull_meV_per_atom": 69, "band_gap_eV": 0.88, "band_gap_with_spin_orbit_eV": 0.78, "magnetic_order": "antiferromagnetic"}, "notes_on_the_results": {"notes": ["HSE06 with spin–orbit coupling isn't set up here for magnets. The change that the coupling makes in r²SCAN+rVV10 would leave a gap of 1.45 eV, but what it does to this partly filled shell there needn't hold in HSE06.", "The remaining notes are on the crystal's structure and ground state.", "The ground state's band edges weren't searched for again with spin–orbit coupling, so its gap with that may be too wide."]}, "run_times": {"this_property": ["HSE06 single point with band energies, 2 runs (22 atoms, 12 k-points, bands at 9 k-points, spin-polarised): 23 to 28 min each on 32 vCPUs (Intel Xeon).", "PBEsol+U single point, 2 runs (22 atoms, 8 k-points, spin-polarised): 28 s to 3.0 min each on 4 vCPUs (Intel Xeon).", "PBEsol+U search for the lowest filling of the orbitals (22 atoms, 8 k-points, spin-polarised, light settings): 2.5 min on 16 vCPUs (Intel Xeon).", "Together these used 28 vCPU-hours."]}}